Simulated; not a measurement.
{"formula": "Zn2MnTeO6", "space_group": "C2/c", "property": "Bader charges", "method": {"name": "r²SCAN+U (U = 1.7 eV on Mn), with Bader's analysis of the density", "program": "our DFT code", "known_error": "In our tests on over 100 crystals, our DFT code's and VASP's mean charges of an element differed by 0.01 e in the median, and by about 0.3 e at most, in perchlorates, where our DFT code's match a calculation with all the electrons."}, "notes": ["Sites are numbered by element in the order of the structure's list, and are given only where an element's atoms differ by 0.05 e or more.", "A Bader charge is not an oxidation state: in a salt it's usually smaller, and in an alloy it also counts how the atoms share the space.", "Our own script averages the atoms' charges, and gives any maximum of the density on a bond between two like atoms of a non-metal or metalloid to those atoms.", "The values leave out spin–orbit coupling.", "The remaining notes are on the crystal's structure and ground state.", "In our tests on oxides of divalent Mn or Ni, the gap in r²SCAN with a U was mostly too narrow, by up to 1.8 eV.", "r²SCAN+U can choose the wrong magnetic order, or give one to a crystal that really has none."], "values": {"mean_charges_e": {"Zn": 1.36, "Mn": 1.55, "Te": 3.42, "O": -1.28}, "charges_of_unlike_sites_e": {"O1": -1.27, "O2": -1.32, "O3": -1.26}, "mean_basin_volumes_Å3": {"Zn": 10.6, "Mn": 10.0, "Te": 8.5, "O": 13.1}}, "structure": {"cell": {"a": 9.602, "b": 9.184, "c": 5.418, "beta": 97.12}, "sites": [["Zn", "8f", 0.1822, 0.097, 0.2984], ["Mn", "4e", 0, 0.4146, 0.25], ["Te", "4e", 0, 0.768, 0.25], ["O", "8f", 0.1032, 0.2461, 0.0734], ["O", "8f", 0.1126, 0.3931, 0.6337], ["O", "8f", 0.1264, 0.0906, 0.6381]], "relaxed_in": "r²SCAN+U (U = 1.7 eV on Mn)", "starting_structure": "a calculated one from the Alexandria database"}, "ground_state": {"method": "r²SCAN+U", "program": "our DFT code", "energy_above_hull_meV_per_atom": 13, "magnetic_order": "antiferromagnetic"}, "run_times": {"this_property": ["Our DFT code, r²SCAN+U single point with Bader charges (20 atoms, 160 k-points, spin-polarised): 71 s on 16 vCPUs (AMD EPYC)."]}}